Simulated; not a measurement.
{"formula": "LaPdPt2", "space_group": "R-3m", "property": "orbital make-up of the electronic states", "method": {"name": "r²SCAN, with Löwdin's projections of the states", "program": "our DFT code", "known_error": "In our tests on 61 crystals, our DFT code and VASP agreed within 0.05 eV on a centre and 1 point on a share nine times in ten, but another choice of orbitals often changes a share by 10 to 60% of itself, and typically moves a centre by 0.1 eV, or by 0.3 for an early metal's d and 0.7 for a metal's p."}, "notes": ["Our DFT code projects the states on free atoms' orbitals, made orthogonal by Löwdin's method, and our own script averages over energy, so counts and shares are approximate.", "A shell's centre is the mean energy of the middle 80% of its filled states, over all its element's atoms, and its marks are the means around their 10% and 90% points. Its count includes its share of the bonds, so a formally empty shell has one too.", "Energies are from the Fermi level, and states are counted down to −12 eV, or −17 for La 5d. A shell may have gaps between its marks, so its centre is a mean and needn't be a level. Weight in a distant band can pull a mark far out, and the centre too.", "Densities of states are of both spins, and are converged to about 5%, except beside narrow peaks and in dips. Those at the Fermi level are averaged over about 0.1 eV, so beside a steep edge they take in its tail.", "The rest of the states lies in shells that aren't named, such as most elements' outer s, or in no orbital, as between the atoms. Most metals' empty p shells aren't projected on, so their neighbours' counts and shares take in part of that weight.", "The d shell of La is wide enough to take in part of the neighbours' states, so its weight in the filled states and at the Fermi level can be too high.", "The f shell of La is empty in the free atom, so its count is mixed in from other states, and its weight in the filled states and at the Fermi level depends much on the projection.", "These states are calculated without spin–orbit coupling, which would split Pt 5d."], "values": {"filled_shells": {"La 5d": {"electrons_per_atom": 2.0, "centre_eV": -3.28, "lower_mark_eV": -5.6, "upper_mark_eV": -0.8}, "La 4f": {"electrons_per_atom": 0.2, "centre_eV": -2.47, "lower_mark_eV": -4.7, "upper_mark_eV": -0.6}, "Pd 4d": {"electrons_per_atom": 9.3, "centre_eV": -2.91, "lower_mark_eV": -4.9, "upper_mark_eV": -1.2}, "Pt 5d": {"electrons_per_atom": 9.0, "centre_eV": -3.33, "lower_mark_eV": -5.3, "upper_mark_eV": -1.2}}, "states_at_the_fermi_level_per_eV_per_atom": 0.64, "mean_states_per_eV_per_atom_in_ranges_from_the_fermi_level": {"−1.5 to 0 eV": 0.77, "−0.3 to 0 eV": 0.7, "0 to 0.3 eV": 0.52, "0 to 1.5 eV": 0.55}, "shares_at_the_fermi_level_percent": {"Pt 5d": 39, "La 5d": 22, "Pd 4d": 14, "La 4f": 2, "the rest": 23}, "states_at_the_fermi_level_per_eV_per_atom_of_its_element": {"La 5d": 0.56, "La 4f": 0.059, "Pd 4d": 0.37, "Pt 5d": 0.5}}, "structure": {"cell": {"a": 5.434, "c": 27.156}, "sites": [["La", "3a", 0, 0, 0], ["La", "6c", 0, 0, 0.1384], ["Pd", "3b", 0, 0, 0.5], ["Pd", "6c", 0, 0, 0.333], ["Pt", "18h", 0.1656, 0.8344, 0.2494]], "relaxed_in": "r²SCAN", "starting_structure": "a calculated one from the Alexandria database"}, "ground_state": {"method": "r²SCAN", "program": "our DFT code", "energy_above_hull_meV_per_atom": 3, "magnetic_order": "none"}, "notes_on_the_results": {"notes": ["Within 1.5 eV of the Fermi level the density of states, per eV and atom and averaged over about 0.1 eV, is highest (1.34) at −1.45 eV. Within 1.5 eV of the Fermi level it is lowest (0.32) at +0.55 eV."]}, "run_times": {"this_property": ["Our DFT code, r²SCAN single point with density of states (12 atoms, 8×8×8 k-mesh, 14×14×14 k-mesh for the density of states): 49 s on 16 vCPUs (AMD EPYC)."]}}